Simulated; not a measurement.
{"formula": "TiCrRhZn", "space_group": "F-43m", "property": "magnetocrystalline anisotropy and orbital moments", "method": {"name": "r²SCAN with spin–orbit coupling, by second variation with a local stand-in for r²SCAN's exchange–correlation kernel in the spins' response", "program": "dft", "known_error": "We haven't tested its orbital moments against measurements."}, "notes": ["Orbital moments are means over a site's atoms, within atomic spheres, in second variation, and positive where parallel to the atom's spin.", "The finest k-mesh has 729 points, with 44 empty bands and a smearing of 0.1 eV.", "The remaining notes are on the crystal's structure and ground state.", "r²SCAN puts the magnetic metals Cr, Fe and Co too low in energy beside many of their compounds, so one that has been made can seem unstable, most of all where that element is among its competing phases.", "r²SCAN can give a metal moments that are too large, or that the real one lacks, and can choose the wrong order."], "structure": {"cell": {"a": 6.083}, "sites": [["Ti", "4a", 0, 0, 0], ["Cr", "4c", 0.25, 0.25, 0.25], ["Rh", "4d", 0.75, 0.75, 0.75], ["Zn", "4b", 0.5, 0.5, 0.5]], "relaxed_in": "r²SCAN", "starting_structure": "a calculated one from the Open Quantum Materials Database"}, "values": {"anisotropy_constant_MJ_per_m3": null, "spin_magnetisation_T": 0.62, "orbital_moments_μB": {"spins along a": {"Ti": -0.01, "Cr": -0.006}}}, "ground_state": {"method": "r²SCAN", "program": "dft", "energy_above_hull_meV_per_atom": 37, "magnetic_order": "ferromagnetic"}, "notes_on_the_results": {"notes": ["Spin–orbit coupling is added to the collinear state by second variation. In r²SCAN the spin moments within atomic spheres are Ti −0.29, Cr 3.12, Rh 0.08 μB.", "The crystal and its order are cubic, so to second order in the coupling no direction is favoured. The fourth-order constant that is left isn't calculated. In a metal it is usually some hundredths of a MJ/m³, but can be much more where an atom has a large orbital moment."]}, "run_times": {"this_property": ["r²SCAN single point with force-theorem magnetic anisotropy (4 atoms, 9×9×9 k-mesh, spin-polarised): 33 s on 4 vCPUs (Intel Xeon)."]}}